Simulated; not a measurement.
{"formula": "Ir5PtAl6", "space_group": "Cmmm", "property": "orbital make-up of the electronic states", "method": {"name": "r²SCAN, with Löwdin's projections of the states", "program": "our DFT code", "known_error": "In our tests on 61 crystals, our DFT code and VASP agreed within 0.05 eV on a centre and 1 point on a share nine times in ten, but another choice of orbitals often changes a share by 10 to 60% of itself, and typically moves a centre by 0.1 eV, or by 0.3 for an early metal's d and 0.7 for a metal's p."}, "notes": ["Our DFT code projects the states on free atoms' orbitals, made orthogonal by Löwdin's method, and our own script averages over energy, so counts and shares are approximate.", "A shell's centre is the mean energy of the middle 80% of its filled states, over all its element's atoms, and its marks are the means around their 10% and 90% points. Its count includes its share of the bonds, so a formally empty shell has one too.", "Energies are from the Fermi level, and states are counted down to −12 eV, or −17 for Al 3p. A shell may have gaps between its marks, so its centre is a mean and needn't be a level. Weight in a distant band can pull a mark far out, and the centre too.", "Densities of states are of both spins, and are converged to about 5%, except beside narrow peaks and in dips. Those at the Fermi level are averaged over about 0.1 eV, so beside a steep edge they take in its tail.", "The rest of the states lies in shells that aren't named, such as most elements' outer s, or in no orbital, as between the atoms. Most metals' empty p shells aren't projected on, so their neighbours' counts and shares take in part of that weight.", "These states are calculated without spin–orbit coupling, which would split Ir 5d and Pt 5d."], "structure": {"cell": {"a": 4.128, "b": 12.384, "c": 6.391}, "sites": [["Ir", "2a", 0, 0, 0], ["Ir", "4i", 0, 0.3339, 0], ["Ir", "4j", 0, 0.3341, 0.5], ["Pt", "2d", 0, 0, 0.5], ["Al", "4l", 0, 0.5, 0.2444], ["Al", "8n", 0, 0.1681, 0.2467]], "relaxed_in": "r²SCAN", "starting_structure": "a calculated one from the Alexandria database"}, "values": {"filled_shells": {"Ir 5d": {"electrons_per_atom": 8.2, "centre_eV": -3.72, "lower_mark_eV": -6.5, "upper_mark_eV": -1.7}, "Pt 5d": {"electrons_per_atom": 9.0, "centre_eV": -4.8, "lower_mark_eV": -7.1, "upper_mark_eV": -2.5}, "Al 3p": {"electrons_per_atom": 2.1, "centre_eV": -5.4, "lower_mark_eV": -9.2, "upper_mark_eV": -1.9}}, "states_at_the_fermi_level_per_eV_per_atom": 0.23, "mean_states_per_eV_per_atom_in_ranges_from_the_fermi_level": {"−1.5 to 0 eV": 0.24, "−0.3 to 0 eV": 0.27, "0 to 0.3 eV": 0.21, "0 to 1.5 eV": 0.34}, "shares_at_the_fermi_level_percent": {"Ir 5d": 58, "Al 3p": 21, "Pt 5d": 6, "the rest": 15}, "states_at_the_fermi_level_per_eV_per_atom_of_its_element": {"Ir 5d": 0.32, "Pt 5d": 0.16, "Al 3p": 0.097}}, "ground_state": {"method": "r²SCAN", "program": "our DFT code", "energy_above_hull_meV_per_atom": 40, "magnetic_order": "none"}, "notes_on_the_results": {"notes": ["Within 1.5 eV of the Fermi level the density of states, per eV and atom and averaged over about 0.1 eV, is highest (0.52) at +1.20 eV. Within 1.5 eV of the Fermi level it is lowest (0.14) at −0.70 eV."]}, "run_times": {"this_property": ["Our DFT code, r²SCAN single point with density of states (12 atoms, 486 k-points, 3,179-point k-mesh for the density of states): 29 s on 16 vCPUs (AMD EPYC)."]}}